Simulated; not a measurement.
{"formula": "GeS2", "space_group": "Fdd2", "property": "relaxed structure and ground state", "method": {"name": "PBE0", "program": "dft", "in_general": "The crystal is relaxed with density functional theory in a plane-wave PAW code, using PBE0, a hybrid functional with a quarter of exact exchange, with spin. DFT starts from a learned potential's guess (PET-MAD or PET-OMat) where that lies near the starting structure, and from the starting structure too where the guess goes far. A few collinear magnetic orders are tried wherever a moment survives, and the relaxation keeps the starting symmetry unless such an order lowers it. All this is at 0 K, for perfectly ordered crystals, without zero-point energy, spin–orbit coupling, a Hubbard U or long-range dispersion forces. Here r²SCAN relaxes each crystal first and searches its magnetic orders. PBE0 then relaxes it again on a coarser k-mesh, and its energy is corrected to the usual mesh by the change that r²SCAN shows between the two. In HSE06, where we tested it, that leaves an error of about 2 meV per atom in an insulator, and up to 20 in a metal. Where both functionals give a crystal no moments and a gap of over 0.15 eV, and r²SCAN shows that the coarser mesh displaces its structure, that is corrected in the same way.", "caveats": ["Here k is in the reciprocal axes of the conventional cell. PBE0 is meant for wide gaps. In our tests, those that it put under 5 eV were 0.5 eV too wide on average, though ZnO's and AgCl's were a little too narrow."]}, "values": {"volume_Å3_per_atom": 28.82, "density_g_per_cm3": 2.63, "formation_energy_eV_per_atom": -0.404, "band_gap_eV": 4.28, "least_direct_gap_eV": 4.34, "magnetic_order": "none"}, "structure": {"cell": {"a": 10.937, "b": 22.781, "c": 8.328}, "sites": [["Ge", "8a", 0, 0, 0], ["Ge", "16b", 0.1109, 0.1131, 0.2319], ["S", "16b", 0.0438, 0.4282, 0.3279], ["S", "16b", 0.0902, 0.3716, 0.7404], ["S", "16b", 0.0865, 0.2746, 0.3939]], "relaxed_in": "PBE0", "starting_structure": "a calculated one from the Materials Project", "before_relaxation": {"space_group": "Fdd2", "cell": {"a": 11.668, "b": 22.674, "c": 7.262}, "sites": [["Ge", "8a", 0, 0, 0], ["Ge", "16b", 0.1211, 0.1128, 0.2565], ["S", "16b", 0.0483, 0.4265, 0.3112], ["S", "16b", 0.0655, 0.3714, 0.795], ["S", "16b", 0.0912, 0.2724, 0.4061]]}}, "notes_on_the_results": {"notes": ["Relaxed GeS₂: space group Fdd2, 18 atoms in the primitive cell, 28.82 Å³ per atom, 2.63 g/cm³", "Neighbours: Ge1 has 4 S (2 at 2.22 and 2 at 2.23 Å) [GeS₄ tetrahedron, angles 100 to 115°]. Ge2 has 4 S (2 at 2.22 and 2 at 2.23 Å) [GeS₄ tetrahedron, angles 101 to 114°]. S1 has 2 Ge at 2.22 and 2.23 Å (103° apart). S2 has 2 Ge at 2.23 Å (103° apart). S3 has 2 Ge at 2.22 Å (101° apart). The shortest Ge–Ge distance is 3.44 Å.", "Formation energy: −0.404 eV per atom, from Ge (space group Fd-3m) and orthorhombic S₈ (space group Fddd).", "Magnetism: no moments.", "r²SCAN had relaxed the crystal to 26.84 Å³ per atom.", "Band gap (PBE0): 4.28 eV, indirect, from a point near k = (0.4, 0, 0.4) to Γ. The least direct gap is 4.34 eV, at Γ. On this structure r²SCAN's gap is 2.79 eV, from a point near k = (0.5, 0, 0) to Γ, and its least direct gap is 2.85 eV. Here k is in the reciprocal axes of the conventional cell. PBE0 is meant for wide gaps. In our tests, those that it put under 5 eV were 0.5 eV too wide on average, though ZnO's and AgCl's were a little too narrow."]}, "run_times": {"this_calculation": ["The learned potential PET-MAD, first guess at the structure, which DFT may not use (18 atoms): 12 s on 4 vCPUs (AMD EPYC).", "r²SCAN single point, 4 runs (18 atoms): from 8 s (15 k-points) to 32 s (20 k-points, spin-polarised) on 4 vCPUs (AMD EPYC), summing to 84 s.", "r²SCAN relaxation (18 atoms, 20 k-points, 7 steps): 23 s on 4 vCPUs (AMD EPYC 9R45).", "PBE0 relaxation, 2 runs (18 atoms, 15 k-points): 55 s (2 steps) and 77 s (7 steps) on 16 vCPUs (AMD EPYC).", "r²SCAN single point with band energies (18 atoms, 25 k-points, bands at 28 k-points): 9 s on 16 vCPUs (AMD EPYC).", "r²SCAN single point with band energies (18 atoms, 25 k-points, bands at 15 k-points): 23 s on 4 vCPUs (AMD EPYC).", "PBE0 single point with band energies (18 atoms, 25 k-points, bands at 3 k-points): 53 s on 16 vCPUs (AMD EPYC).", "Together these used 61 vCPU-minutes."]}}